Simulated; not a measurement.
{"formula": "Pd2Ge", "space_group": "Pnma", "property": "electric field gradients and quadrupole couplings", "method": {"name": "r²SCAN", "program": "our DFT code", "known_error": "In our tests on 74 crystals, 83 quadrupole couplings of various elements lay typically 10% from the measured ones, and within 25% four times in five, though small ones can be far off."}, "notes": ["The gradients are for atoms at rest. Vzz is the tensor's principal value of largest size. A coupling is the size of eQVzz/h, for the isotope's tabulated quadrupole moment Q (Stone, IAEA, INDC(NDS)-0833, 2021). A site's number counts its element's sites in the structure's order."], "caution": "Some of these results are doubtful; see the notes after them.", "values": {"sites": {"Pd1": {"Vzz_1e21_V_per_m2": 1.66, "asymmetry": 0.71, "isotope": "105Pd", "quadrupole_coupling_size_MHz": 26.4, "highest_NQR_line_MHz": 7.34}, "Pd2": {"Vzz_1e21_V_per_m2": 2.85, "asymmetry": 0.47, "isotope": "105Pd", "quadrupole_coupling_size_MHz": 45.5, "highest_NQR_line_MHz": 13.1}, "Ge": {"Vzz_1e21_V_per_m2": -4.13, "asymmetry": 0.22, "Vzz_axis": "at 12° to its shortest bond (to Pd)", "isotope": "73Ge", "quadrupole_coupling_size_MHz": 19.6, "highest_NQR_line_MHz": 3.25}}}, "structure": {"cell": {"a": 6.465, "b": 3.739, "c": 7.533}, "sites": [["Pd", "4c", 0.0336, 0.25, 0.1603], ["Pd", "4c", 0.1378, 0.25, 0.5705], ["Ge", "4c", 0.2497, 0.25, 0.8751]], "relaxed_in": "r²SCAN", "starting_structure": "a calculated one from the Alexandria database"}, "ground_state": {"method": "r²SCAN", "program": "our DFT code", "energy_above_hull_meV_per_atom": 11, "magnetic_order": "none"}, "notes_on_the_results": {"notes": ["By Löwdin's projections, Ge's p orbital along the axis of Vzz holds 0.96 electrons, and the two across it 0.94 each on average. These counts move charge from anions to cations, so they compare only between sites with like neighbours, and to about 0.03 electron. In our tests an imbalance of under 0.2 electron followed the gradient poorly.", "The gradient at Pd1 and Pd2 is what is left of large parts that cancel. In our repeats of gradients over 0.3 × 10²¹ V/m² that passed our other checks, our DFT code's and VASP's sizes differed by over a quarter at 3 of 36 sites of Pd and 12 of 55 of Pt.", "At Pd1 and Pd2, a coarser mesh of k-points may change the gradient by up to a quarter, or by 0.04 × 10²¹ V/m² where it is small.", "The remaining notes are on the crystal's structure and ground state.", "The crystal lies 11 meV per atom above another structure of this formula, one from the Materials Project in space group P-62m."]}, "run_times": {"this_property": ["Our DFT code, r²SCAN single point with electric field gradients (12 atoms, 1,008 k-points): 16 s on 16 vCPUs (AMD EPYC).", "Our DFT code, r²SCAN single point with electric field gradients (12 atoms, 480 k-points): 32 s on 4 vCPUs (AMD EPYC).", "Our DFT code, r²SCAN single point (12 atoms, 480 k-points): 44 s on 4 vCPUs (AMD EPYC).", "Together these used 9.3 vCPU-minutes."]}}